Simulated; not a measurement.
{"subject": "A step of wet etching: the Si–C bond of Si(OH)₃–CH₂SiH₃, attacked in water by F⁻, with 4 further water molecules", "context": "The cluster is a free molecule that stands for one site of SiC or SiCO, with no lattice to hold it. The etchant is met in ammonium fluoride and buffered HF. Clusters and etchants are crossed systematically, so this needn't be a workable etch, and one step's rate isn't a film's etch rate.", "cluster_smiles": "O[Si:1](O)(O)[CH2:2][SiH3]", "etchant_smiles": "[F-:3]", "numbered_atoms": "1 is the centre, 2 leaves it, and 3 or an atom like it attacks. Protons on N, O, S and halogens are free to move, so the names are of the starting forms.", "total_charge": -1, "method": {"search": "A learned potential (OrbMol-v2), with a correction for the solvent that we fitted to DFT, searched at random for the complexes, intermediates and saddles, with protons passing directly or by way of the other molecules. It kept only paths on which the named etchant breaks the named bond, though a water may bind the centre too, and which leave the cluster's other bonds whole. So an attack by another of the molecules, on another bond or on a capping group may be faster. Most of that search ran on a quicker network that we taught to copy the potential, which then refined the lowest. All structures are closed shells, so no path by way of radicals, or of the solid's own electrons and holes, was searched.", "structures_and_vibrations": "B3LYP-D4 in PySCF, in a C-PCM continuum of water with SMD's radii (but at least 2 Å for metals), then converged the lowest candidates, followed each saddle downhill to both its ends by relaxations in short steps, and gave the vibrations, by differences of its forces. Its basis is def2-SVP on H to F, and def2-TZVP on heavier atoms without the main groups' f functions, with diffuse functions on N, chalcogens and halogens. Every structure, vibration and energy here is from DFT or beyond. ", "energies": "Final energies are single points by PySCF, in the def2-TZVPD basis with density fitting, in SMD's continuum of water at 25 °C, with SMD18's radii for Br and I and at least 2 Å for each metal. Elements past Kr have def2's scalar-relativistic core potentials, and there is no other relativity, no spin–orbit coupling and no counterpoise correction. The second continuum is C-PCM, with 1.2 times the van der Waals radii (1.32 Å for H, and at least 2.4 Å for metals) and no surface tensions. The values in a vacuum are on the same structures. There most ions with two or more negative charges don't bind their last electrons, which only the basis holds in. CCSD(T) is a composite estimate of its basis limit in a vacuum, with ωB97M-V's solvation energy added: Hartree–Fock in quadruple zeta, MP2's correlation extrapolated from triple and quadruple zeta (both by PySCF), and Psi4's DLPNO-CCSD(T) less its local MP2 in triple zeta, with its normal cut-offs, but for a tight one on pairs and looser ones on triples. The bases are jun-cc-pV(n+d)Z for H, B to F and Al to Cl, cc-pwCVnZ for the d block, and aug-cc-pwCVnZ less its highest diffuse shell for the heavier p block, with core potentials from Cu on. The d block's outer cores and the heavier p block's d shells are correlated, and other cores are frozen. On 14 small reactions of ours, the local approximation was 0.014 eV (0.6% of their mean size) from canonical CCSD(T) on average, and at most 0.04 eV (3%), and bound every complex a little too weakly.", "charges_and_bond_orders": "Charges, Wiberg's bond orders (both in intrinsic atomic orbitals) and frontier levels are ωB97M-V's in SMD. Atoms are numbered by their lines in that point's own structure, and angles are in degrees.", "free_energies": "A free energy adds to each method's energy the zero-point and thermal terms of a rigid rotor and harmonic oscillator, with Grimme's free-rotor entropy for soft modes, at 1 mol/L. Each state is the lowest arrangement that was found for it, with no symmetry number or entropy of conformers, so values are for one bond. Changes of conformer and of hydrogen bonds, the moves of protons away from an intermediate's centre or within the reactants' and products' complexes, and a metal's uptake of water are all taken to be fast.", "barriers_and_rates": "The barrier is the largest rise in free energy along the path, from the separate reactants, their complex, or any intermediate that is reached before that rise's top. B3LYP-D4, with estimated thermal terms, judges which minima off the path are so reached. But where such a minimum seemed deep enough to raise the barrier, and its way in lay within about 30 kJ/mol of that top, ωB97M-V at 25 °C settles it for all methods. Every method's barrier is along the path that is lowest by ωB97M-V, which needn't be its own lowest. Rates are Eyring's, with no tunnelling or recrossing. The continuum is that of pure water at 25 °C at every temperature, which is a rough stand-in for a hot or concentrated bath, and its own entropy is counted in the energy. Bringing molecules together costs a gas's entropy here, so a barrier from the separate reactants probably grows too fast with temperature, by roughly 15 kJ/mol in 100 K, and these rates give no reliable activation energy."}, "known_errors": "These calculations missed their check against measurements, in every method. On 31 measured rates of molecules in water, ωB97M-V's barriers are 13 kJ/mol (17%) off on average, which is over a hundredfold in rate. It orders 49 of 53 clearly different pairs of molecules' rates rightly, but its differences are about as far off as the measured ones are large. Against 19 etch rates of Si, Ge and their compounds, each taken as one site's barrier, it's 27 kJ/mol (30%) off, and orders only 16 of 21 clear pairs rightly, so it doesn't predict selectivities. Its 22 activation energies are 30 kJ/mol (51%) too low on average. No molecule tested an oxidation, fluoride's attack on Si, or any bond of Si or Ge but Si–O, and nothing tested HfO₂, ZrO₂, a low-k film or any III–V compound but AlN. In our own tests, three new searches in place of the one, with an earlier and less thorough way of following them up, moved 102 barriers by 4 kJ/mol (6%) on average, 13 of them by over 10, and by at most 26. Converging and vibrating the structures again in a triple-zeta basis on every atom moved 21 smaller cases' barriers by 1.2 kJ/mol (1.4%) on average, and by at most 4. The forces leave out the grid's response. Adding it, on a finer grid, moved 34 structures' free energies by 0.3 kJ/mol on average (0.4% of a typical barrier), and by at most 3.", "separate_reactants": {"about": "The zero of every level is the cluster alone at 1 mol/L, and the etchant together with its waters at 1 mol/L, each in the continuum. The etchant's waters are arranged as in a further search, for forms with fewer hydrogen bonds, whose softer vibrations lower the free energy. ", "cluster": {"centre": "Si2", "centre's_charge": 1.86, "centre's_neighbours": [{"atoms": "Si2–C5", "group": "CH₂(Si), which leaves", "length_ang": 1.842, "bond_order": 0.78, "charge": -1.14}, {"atoms": "Si2–O1", "group": "OH", "length_ang": 1.65, "bond_order": 0.75, "charge": -0.92, "hydrogen_bonds_accepted": 0, "angle_from_the_leaving_atom": 107}, {"atoms": "Si2–O3", "group": "OH", "length_ang": 1.645, "bond_order": 0.75, "charge": -0.92, "hydrogen_bonds_accepted": 0, "angle_from_the_leaving_atom": 108}, {"atoms": "Si2–O4", "group": "OH", "length_ang": 1.652, "bond_order": 0.75, "charge": -0.91, "hydrogen_bonds_accepted": 0, "angle_from_the_leaving_atom": 115}], "highest_filled_eV": -10.857, "lowest_empty_eV": 0.716}, "etchant_with_its_waters": {"molecules": "F⁻ + 4 H₂O", "highest_filled_eV": -11.175, "imaginary_modes_counted_as_real_per_cm": ["52i", "10i"]}}, "mechanism": "associative: the centre takes a new group, and the bond breaks afterwards", "lowest_path_found": [{"point": "the reactants' complex", "molecules": "Si₂CH₈O₃ + F⁻ + 4 H₂O", "free_energy_at_25_C_kJ_per_mol": {"ωB97M-V": 31.5, "PBE0-D3(BJ)": 25.9, "r²SCAN-D4": 19.4, "LC-ωPBE-D3(BJ)": 38.2, "ωB97M-V in C-PCM": 19.0}, "energy_without_thermal_terms_by_ωB97M-V_kJ_per_mol": -62.5, "centre": "Si2", "centre's_charge": 1.81, "centre's_neighbours": [{"atoms": "Si2–C5", "group": "CH₂(Si), which leaves", "length_ang": 1.846, "bond_order": 0.79, "charge": -1.13}, {"atoms": "Si2–O1", "group": "OH", "length_ang": 1.648, "bond_order": 0.75, "charge": -0.94, "hydrogen_bonds_accepted": 0, "angle_from_the_leaving_atom": 108}, {"atoms": "Si2–O3", "group": "OH", "length_ang": 1.649, "bond_order": 0.76, "charge": -0.94, "hydrogen_bonds_accepted": 0, "angle_from_the_leaving_atom": 109}, {"atoms": "Si2–O4", "group": "OH", "length_ang": 1.651, "bond_order": 0.74, "charge": -0.92, "hydrogen_bonds_accepted": 1, "angle_from_the_leaving_atom": 110}]}, {"point": "saddle 1", "what": "Between the two ends of its descents, Si2–F7 forms.", "unstable_mode_per_cm": "159i", "that_mode_mostly_changes": ["Si2–F7"], "free_energy_at_25_C_kJ_per_mol": {"ωB97M-V": 66.5, "PBE0-D3(BJ)": 71.0, "r²SCAN-D4": 65.0, "LC-ωPBE-D3(BJ)": 75.8, "ωB97M-V in C-PCM": 59.8}, "energy_without_thermal_terms_by_ωB97M-V_kJ_per_mol": -19.7, "centre": "Si2", "centre's_charge": 1.81, "centre's_neighbours": [{"atoms": "Si2–C5", "group": "CH₂(Si), which leaves", "length_ang": 1.862, "bond_order": 0.76, "charge": -1.11}, {"atoms": "Si2–O1", "group": "OH", "length_ang": 1.682, "bond_order": 0.69, "charge": -0.96, "hydrogen_bonds_accepted": 0, "angle_from_the_leaving_atom": 99}, {"atoms": "Si2–O3", "group": "OH", "length_ang": 1.677, "bond_order": 0.7, "charge": -0.88, "hydrogen_bonds_accepted": 1, "angle_from_the_leaving_atom": 119}, {"atoms": "Si2–O4", "group": "OH", "length_ang": 1.683, "bond_order": 0.68, "charge": -0.88, "hydrogen_bonds_accepted": 1, "angle_from_the_leaving_atom": 118}, {"atoms": "Si2–F7", "group": "F", "length_ang": 2.175, "bond_order": 0.22, "charge": -0.71, "hydrogen_bonds_accepted": 1, "angle_from_the_leaving_atom": 85}]}, {"point": "intermediate 1", "what": "an adduct", "molecules": "Si₂CH₈O₃F⁻ + 4 H₂O", "free_energy_at_25_C_kJ_per_mol": {"ωB97M-V": 53.3, "PBE0-D3(BJ)": 55.3, "r²SCAN-D4": 48.6, "LC-ωPBE-D3(BJ)": 62.0, "ωB97M-V in C-PCM": 45.6}, "energy_without_thermal_terms_by_ωB97M-V_kJ_per_mol": -39.8, "centre": "Si2", "centre's_charge": 1.81, "centre's_neighbours": [{"atoms": "Si2–C5", "group": "CH₂(Si), which leaves", "length_ang": 1.884, "bond_order": 0.72, "charge": -1.12}, {"atoms": "Si2–O1", "group": "OH", "length_ang": 1.69, "bond_order": 0.71, "charge": -0.92, "hydrogen_bonds_accepted": 0, "angle_from_the_leaving_atom": 119}, {"atoms": "Si2–O3", "group": "OH", "length_ang": 1.7, "bond_order": 0.66, "charge": -0.88, "hydrogen_bonds_accepted": 1, "angle_from_the_leaving_atom": 120}, {"atoms": "Si2–O4", "group": "OH", "length_ang": 1.789, "bond_order": 0.51, "charge": -0.86, "hydrogen_bonds_accepted": 2, "angle_from_the_leaving_atom": 95}, {"atoms": "Si2–F7", "group": "F", "length_ang": 1.779, "bond_order": 0.45, "charge": -0.68, "hydrogen_bonds_accepted": 0, "angle_from_the_leaving_atom": 91}]}, {"point": "saddle 2", "what": "Between the two ends of its descents, Si2–C5 breaks and H14 moves from O4 to C5.", "unstable_mode_per_cm": "306i", "that_mode_mostly_changes": ["C5–H14", "Si2–C5"], "free_energy_at_25_C_kJ_per_mol": {"ωB97M-V": 153.9, "PBE0-D3(BJ)": 151.5, "r²SCAN-D4": 140.8, "LC-ωPBE-D3(BJ)": 174.2, "ωB97M-V in C-PCM": 140.8}, "energy_without_thermal_terms_by_ωB97M-V_kJ_per_mol": 74.1, "centre": "Si2", "centre's_charge": 1.95, "centre's_neighbours": [{"atoms": "Si2–C5", "group": "CH₂(Si), which leaves", "length_ang": 2.799, "bond_order": 0.15, "charge": -1.22}, {"atoms": "Si2–O1", "group": "OH", "length_ang": 1.641, "bond_order": 0.75, "charge": -0.9, "hydrogen_bonds_accepted": 0, "angle_from_the_leaving_atom": 84}, {"atoms": "Si2–O3", "group": "OH", "length_ang": 1.639, "bond_order": 0.74, "charge": -0.92, "hydrogen_bonds_accepted": 1, "angle_from_the_leaving_atom": 84}, {"atoms": "Si2–O4", "group": "OH", "length_ang": 1.649, "bond_order": 0.72, "charge": -0.93, "hydrogen_bonds_accepted": 1, "angle_from_the_leaving_atom": 72}, {"atoms": "Si2–F7", "group": "F", "length_ang": 1.637, "bond_order": 0.58, "charge": -0.61, "hydrogen_bonds_accepted": 0, "angle_from_the_leaving_atom": 172}], "other_changing_bonds": [{"atoms": "C5–H14", "length_ang": 1.885, "bond_order": 0.13}]}, {"point": "the products' complex", "molecules": "SiH₂O₃F⁻ + SiCH₆ + 4 H₂O", "free_energy_at_25_C_kJ_per_mol": {"ωB97M-V": -45.3, "PBE0-D3(BJ)": -45.5, "r²SCAN-D4": -58.7, "LC-ωPBE-D3(BJ)": -34.8, "ωB97M-V in C-PCM": -52.7}, "energy_without_thermal_terms_by_ωB97M-V_kJ_per_mol": -123.8, "centre": "Si2", "centre's_charge": 1.92, "centre's_neighbours": [{"atoms": "Si2–C5", "group": "CH₃(Si), which leaves", "length_ang": 4.068, "bond_order": 0, "charge": -0.88}, {"atoms": "Si2–O1", "group": "OH", "length_ang": 1.644, "bond_order": 0.73, "charge": -0.95, "hydrogen_bonds_accepted": 0}, {"atoms": "Si2–O3", "group": "O", "length_ang": 1.58, "bond_order": 0.97, "charge": -1.09, "hydrogen_bonds_accepted": 2}, {"atoms": "Si2–O4", "group": "OH", "length_ang": 1.64, "bond_order": 0.74, "charge": -0.95, "hydrogen_bonds_accepted": 0}, {"atoms": "Si2–F7", "group": "F", "length_ang": 1.642, "bond_order": 0.57, "charge": -0.61, "hydrogen_bonds_accepted": 0}], "imaginary_modes_counted_as_real_per_cm": ["24i"]}], "barrier": {"at_25_C_kJ_per_mol": {"ωB97M-V": 153.9, "PBE0-D3(BJ)": 151.5, "r²SCAN-D4": 140.8, "LC-ωPBE-D3(BJ)": 174.2, "ωB97M-V in C-PCM": 140.8}, "range_over_the_methods_kJ_per_mol": 33.4, "that_range_as_percent_of_ωB97M-V's_barrier": 22, "by_ωB97M-V_it_runs": "from the separate reactants to saddle 2", "its_parts_by_ωB97M-V_kJ_per_mol": {"energy_in_a_vacuum": -28.9, "the_continuum": 103.0, "zero_point_energy": 11.5, "thermal_enthalpy": -7.8, "minus_T_times_entropy": 76.2}, "the_same_rise_by_the_structures'_B3LYP-D4_kJ_per_mol": 173.8}, "rates": [{"celsius": 25, "barrier_by_ωB97M-V_kJ_per_mol": 153.9, "log10_of_the_rate_per_second_with_1_mol_per_L_of_etchant": {"ωB97M-V": -14.2, "PBE0-D3(BJ)": -13.8, "r²SCAN-D4": -11.9, "LC-ωPBE-D3(BJ)": -17.7, "ωB97M-V in C-PCM": -11.9}, "log10_of_the_dilute_rate_constant_from_the_separate_reactants_by_ωB97M-V_L_per_mol_s": -14.2}, {"celsius": 80, "barrier_by_ωB97M-V_kJ_per_mol": 167.2, "log10_of_the_rate_per_second_with_1_mol_per_L_of_etchant": {"ωB97M-V": -11.9, "PBE0-D3(BJ)": -11.5, "r²SCAN-D4": -9.9, "LC-ωPBE-D3(BJ)": -14.9, "ωB97M-V in C-PCM": -9.9}}], "net_reaction": {"about": "That bond's reaction with the neutral reagent, between separate molecules in the continuum with no explicit water, each at 1 mol/L but for water, which is pure. Against eight measured equilibria, ωB97M-V's net reactions are 28 kJ/mol (109%) too favourable for the four in which HF replaces a borate's OH, and 6 (47%) off on average for the rest. Against the NBS tables (Wagman et al., J. Phys. Chem. Ref. Data 11, Suppl. 2, 1982), ωB97M-V in SMD hydrates a lone HF 14 kJ/mol (43%) too weakly, and a water 4 kJ/mol (16%) too strongly, which by itself makes the side with HF too high.", "smiles": "F + O[Si](O)(O)C[SiH3] >> C[SiH3] + O[Si](O)(O)F", "free_energy_at_25_C_kJ_per_mol": {"ωB97M-V": -129.9, "PBE0-D3(BJ)": -123.0, "r²SCAN-D4": -136.6, "LC-ωPBE-D3(BJ)": -122.5, "CCSD(T)": -131.2, "ωB97M-V in C-PCM": -133.5}, "energy_without_thermal_terms_by_ωB97M-V_kJ_per_mol": -122.9}, "other_saddles_or_held_points": {"about": "These are the structures' own B3LYP-D4 energies, with no thermal terms, above the reactants' complex. None is on the paths above.", "list": [{"between": ["the reactants' complex", "an adduct"], "is_a_saddle": true, "energy_kJ_per_mol": 95.7, "changing_bonds_ang": ["Si–O 1.91", "F–H 1.23", "O–H 1.13"]}, {"between": ["the reactants' complex", "the products' complex"], "is_a_saddle": true, "energy_kJ_per_mol": 189.4, "changing_bonds_ang": ["Si–C 2.72", "O–H 1.03", "C–H 1.83"]}]}, "starts_in_the_search": 7672, "series": ["Si–CH₂SiH₃, with OH or F on the centre, in which what changes is the number of F groups on the centre", "Si(OH)₃ bound to a bridging C, in which what changes is the group that leaves", "Si(OH)–CH₂SiH₃, with OH or CH₂SiH₃ on the centre, in which what changes is the number of CH₂SiH₃ groups on the centre", "Si(OH)₃ bound to SiH₃ through a bridge, in which what changes is the bridge", "Si(OH)₃–CH₂SiH₃ with each etchant"], "structures_ang": {"the separate cluster": ["O -1.089 -1.054 -1.231", "Si 0.405 -0.538 -0.759", "O 1.176 -1.625 0.206", "O 1.382 -0.367 -2.080", "C 0.154 1.007 0.211", "Si -0.851 0.900 1.792", "H -1.162 -1.797 -1.848", "H 1.518 -2.446 -0.178", "H 1.048 0.132 -2.840", "H -0.332 1.747 -0.449", "H 1.149 1.413 0.467", "H -0.219 -0.029 2.763", "H -0.950 2.239 2.430", "H -2.228 0.418 1.516"], "the reactants' complex": ["O 0.951 -1.150 -0.034", "Si -0.445 -0.566 -0.686", "O -0.122 0.419 -1.968", "O -1.287 0.275 0.458", "C -1.447 -2.004 -1.266", "Si -0.665 -3.154 -2.521", "F -0.613 2.698 0.858", "O 2.562 0.882 0.809", "O 1.184 2.603 -0.961", "O -0.757 -0.530 3.052", "O 0.886 1.772 2.829", "H 1.596 -0.472 0.302", "H 0.376 1.249 -1.765", "H -1.063 1.251 0.602", "H -2.389 -1.620 -1.694", "H -1.724 -2.607 -0.382", "H -0.283 -2.421 -3.756", "H -1.614 -4.231 -2.907", "H 0.556 -3.798 -1.971", "H 2.301 1.538 0.128", "H 2.058 1.176 1.608", "H 1.351 3.443 -1.413", "H 0.486 2.782 -0.262", "H -1.542 -0.397 3.603", "H -1.048 -0.307 2.135", "H 0.316 2.201 2.138", "H 0.378 0.966 3.066"], "saddle 1": ["O 0.462 1.313 -1.062", "Si -0.439 0.081 -0.355", "O -1.743 0.990 0.177", "O 0.669 -0.379 0.826", "C -0.653 -1.022 -1.840", "Si 0.660 -2.338 -2.022", "F -1.569 -1.445 0.705", "O -1.253 3.494 1.323", "O 2.446 1.206 2.138", "O -2.366 -3.812 0.019", "O 1.479 3.292 0.701", "H 0.804 2.021 -0.477", "H -2.359 0.425 0.673", "H 1.804 0.591 1.701", "H -1.632 -1.524 -1.818", "H -0.615 -0.394 -2.746", "H 0.657 -3.285 -0.877", "H 0.451 -3.137 -3.261", "H 2.017 -1.735 -2.107", "H -1.492 2.624 0.932", "H 0.283 -1.075 1.382", "H 2.188 1.219 3.072", "H 1.933 2.638 1.292", "H -2.033 -2.905 0.266", "H -1.567 -4.315 -0.199", "H 2.160 3.914 0.407", "H -0.290 3.557 1.153"], "intermediate 1": ["O -2.237 1.550 -0.282", "Si -1.084 0.449 -0.840", "O 0.567 0.854 -0.880", "O -0.808 -0.114 0.836", "C -1.646 -1.225 -1.497", "Si -0.298 -2.221 -2.314", "F -1.231 1.160 -2.464", "O 3.313 0.151 2.004", "O -0.378 1.764 2.741", "O 1.279 -1.700 1.478", "O 1.802 2.336 1.093", "H -2.614 2.080 -0.999", "H 0.813 1.252 -1.727", "H -1.579 -0.577 1.192", "H -2.434 -1.076 -2.255", "H -2.072 -1.847 -0.692", "H 0.330 -1.478 -3.439", "H -0.821 -3.500 -2.871", "H 0.784 -2.578 -1.357", "H 2.863 0.974 1.705", "H 2.639 -0.545 1.832", "H -0.582 1.085 2.042", "H -1.100 2.407 2.682", "H 1.487 -2.215 0.684", "H 0.514 -1.122 1.206", "H 1.396 1.833 0.347", "H 1.095 2.304 1.775"], "saddle 2": ["O 1.234 -0.299 -2.502", "Si 0.468 -0.645 -1.092", "O 1.302 -0.285 0.272", "O -1.171 -0.475 -1.024", "C -0.115 2.092 -1.083", "Si -0.407 2.880 -2.691", "F 0.591 -2.277 -1.142", "O -0.563 -3.140 2.290", "O 1.981 -2.283 1.885", "O -0.061 1.033 2.293", "O -1.983 -0.900 1.651", "H 1.162 0.622 -2.800", "H 1.608 -1.059 0.831", "H -1.183 0.539 -1.063", "H -0.801 2.463 -0.299", "H 0.919 2.249 -0.730", "H 0.508 2.284 -3.727", "H -1.795 2.639 -3.199", "H -0.212 4.364 -2.889", "H -0.780 -3.373 3.205", "H 1.082 -2.661 2.074", "H 2.468 -2.993 1.440", "H 0.467 0.671 1.543", "H -0.355 1.904 1.984", "H -1.406 -0.184 2.005", "H -1.116 -2.340 2.086", "H -1.843 -0.827 0.681"], "the products' complex": ["O -0.511 -0.701 -2.263", "Si -0.831 -1.684 -0.984", "O -1.385 -0.973 0.313", "O 0.506 -2.613 -0.792", "C 2.299 0.699 0.049", "Si 1.178 2.193 0.012", "F -1.948 -2.741 -1.561", "O -2.761 1.241 0.165", "O 1.701 -2.607 1.651", "O -0.086 -0.789 2.562", "O -2.121 1.502 -2.466", "H -1.093 0.092 -2.379", "H 3.110 0.805 -0.689", "H 0.940 -2.640 0.100", "H 1.738 -0.217 -0.183", "H 2.752 0.581 1.047", "H 1.946 3.434 0.309", "H 0.543 2.367 -1.320", "H 0.097 2.083 1.027", "H -2.275 1.890 0.696", "H -2.228 0.385 0.251", "H 1.562 -3.434 2.136", "H 1.108 -1.943 2.093", "H -0.595 -0.822 1.688", "H 0.274 0.108 2.616", "H -2.392 1.520 -1.510", "H -1.528 2.262 -2.568"]}, "run_times": ["search by a learned potential (OrbMol-v2) plus a model of solvation (27 atoms): 765 s on 32 vCPUs (Intel Xeon).", "convergence of saddles, with the descents to their ends, by B3LYP-D4 in C-PCM water, in PySCF, 6 runs (27 atoms): 92 to 730 s each on 8 vCPUs (AMD EPYC, Intel Xeon).", "relaxation of the lowest candidates by B3LYP-D4 in C-PCM water, in PySCF, 3 runs (27 atoms): 288 to 469 s each on 8 vCPUs (AMD EPYC, Intel Xeon).", "vibrations by B3LYP-D4 in C-PCM water, in PySCF, 5 runs (27 atoms): 680 to 1,591 s each on 16 vCPUs (AMD EPYC, Intel Xeon).", "def2-TZVPD single points in PySCF, in four functionals in SMD water, and in ωB97M-V also in C-PCM and a vacuum, 11 runs (2 to 27 atoms): 11 to 1,148 s each on 4 vCPUs (AMD EPYC, Intel Xeon).", "search by a learned potential (OrbMol-v2) plus a model of solvation, 2 runs (13 to 14 atoms): 36 to 417 s each on 16 vCPUs (AMD EPYC).", "relaxation of the lowest candidates by B3LYP-D4 in C-PCM water, in PySCF, 5 runs (2 to 14 atoms): 12 to 429 s each on 4 vCPUs (AMD EPYC, Intel Xeon).", "vibrations by B3LYP-D4 in C-PCM water, in PySCF, 5 runs (2 to 14 atoms): 7 to 440 s each on 4 vCPUs (AMD EPYC, Intel Xeon).", "search by a learned potential (OrbMol-v2) plus a model of solvation, 3 runs (2 to 8 atoms): 11 to 142 s each on 4 vCPUs (AMD EPYC, Intel Xeon)."]}